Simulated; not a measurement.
{"formula": "CrSi", "space_group": "P2_13", "property": "relaxed structure and ground state", "method": {"name": "revPBE", "program": "dft", "in_general": "The crystal is relaxed with density functional theory in a plane-wave PAW code, using revPBE, a GGA functional, with spin. DFT starts from a learned potential's guess (PET-MAD or PET-OMat) where that lies near the starting structure, and from the starting structure too where the guess goes far. A few collinear magnetic orders are tried wherever a moment survives, and the relaxation keeps the starting symmetry unless such an order lowers it. All this is at 0 K, for perfectly ordered crystals, without zero-point energy, spin–orbit coupling, a Hubbard U or long-range dispersion forces."}, "caution": "Some of these results are doubtful; see the notes after them.", "structure": {"cell": {"a": 4.617}, "sites": [["Cr", "4a", 0.1123, 0.1123, 0.1123], ["Si", "4a", 0.4028, 0.4028, 0.4028]], "relaxed_in": "revPBE", "starting_structure": "a measured one from the Crystallography Open Database", "before_relaxation": {"space_group": "P2_13", "cell": {"a": 4.62}, "sites": [["Cr", "4a", 0.114, 0.114, 0.114], ["Si", "4a", 0.404, 0.404, 0.404]]}}, "values": {"volume_Å3_per_atom": 12.31, "density_g_per_cm3": 5.4, "formation_energy_eV_per_atom": -0.262, "band_gap_eV": 0.0, "magnetic_order": "ferromagnetic", "net_spin_moment_μB_per_formula_unit": 0.57, "largest_atomic_spin_moment_μB": 0.54}, "measured": ["Measured at an unlisted temperature: a = 4.620 Å (Arkiv foer Kemi, Mineralogi och Geologi, A 11, 1, 1934; COD 1010034). Cells that old were often given in kX units, and so may be 0.2% too short. The relaxed volume is 0.2% smaller. In the measured cell, the relaxed fractional coordinates put every atom within 0.02 Å of its measured place."], "notes_on_the_results": {"notes": ["Relaxed CrSi: space group P2_13, 8 atoms in the primitive cell, 12.31 Å³ per atom, 5.40 g/cm³", "Neighbours: Cr has 7 Si (1 at 2.32, 3 at 2.44 and 3 at 2.57 Å) and 6 Cr at 2.83 Å. Si has 7 Cr (1 at 2.32, 3 at 2.44 and 3 at 2.57 Å). The shortest Si–Si distance is 2.85 Å.", "Formation energy: −0.262 eV per atom, from antiferromagnetic bcc Cr (space group Im-3m) and Si (space group Fd-3m).", "Magnetism: undecided, since the lowest states are too close to rank with confidence. One has opposed spins and no net moment, and the results here are for another, which is ferromagnetic, with a net moment of 0.57 μB per formula unit (μ₀M = 0.269 T). The moments within atomic spheres, whose radii are about 0.4 of each atom's shortest bond and so grow with it, are Cr 0.54 μB. DFT often gives a metal weak moments that the real one lacks, so these may not be real.", "This is the lowest state found from 15 collinear starts. On the structure relaxed from parallel spins, rougher runs with fewer k-points give the states these energies in meV per Cr, by the share of Cr–Cr pairs that are opposed: parallel, −2.5; 1/3 at 2.83 Å and 2/3 at 4.19 Å (0.4 μB on Cr), −1.2; none at 2.83 Å and all at 4.19 Å (0.4 μB on only half of the Cr), −0.8; no moments, 0. With each relaxed and with the full k-points, the best other state lies 1.7 meV per Cr higher.", "Band gap (revPBE): none, so it is a metal. The density of states at the Fermi level, averaged over about 0.1 eV, is 1.00 per eV per atom. Its spin polarisation is 16%, in favour of the majority spin."]}, "run_times": {"this_calculation": ["revPBE single point, 11 runs: from 3 s (8 atoms, 432 k-points, light settings) to 17 s (16 atoms, 6×6×6 k-mesh, spin-polarised, light settings) on 4 vCPUs (AMD EPYC), summing to 98 s.", "revPBE single point, 8 runs (16 atoms, spin-polarised): from 8 s (216 k-points, light settings) to 80 s (512 k-points) on 16 vCPUs, summing to 3.0 min.", "revPBE relaxation, 4 runs (8 atoms, 432 k-points): from 6 s (5 steps) to 11 s (spin-polarised, 6 steps) on 4 vCPUs (AMD EPYC), summing to 38 s.", "revPBE relaxation, 2 runs (16 atoms, 512 k-points, spin-polarised, 5 steps): 35 to 65 s each on 16 vCPUs (AMD EPYC).", "revPBE single point, 2 runs (8 atoms, 432 k-points, spin-polarised, light settings): 15 to 70 s each on 4 vCPUs (AMD EPYC).", "revPBE single point (16 atoms, 216 k-points, spin-polarised, light settings): 16 s on 16 vCPUs (AMD EPYC).", "revPBE single point with band energies (8 atoms, 1,024 k-points, bands at 121 k-points, spin-polarised): 13 s on 4 vCPUs (AMD EPYC).", "Together these used 95 vCPU-minutes."]}}